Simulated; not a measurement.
{"formula": "Ba3Au3Ga2", "space_group": "Cmcm", "property": "plasma frequency and Fermi velocity", "method": {"name": "r²SCAN", "program": "The DFT code and BoltzTraP2 26.3.1", "known_error": "In our tests on 28 metals, its plasma frequencies missed the measured ones by 13% in the median and were mostly too high, most of all in the magnets Fe and FeSn, at 1.7 and 2.6 times the measured."}, "notes": ["BoltzTraP2 interpolated the bands from 574 irreducible k-points. The sums over the Fermi surface are at 300 K, without spin–orbit coupling. The plasma frequency is Drude's, unscreened. All electrons are taken to have one mean free path λ, which isn't calculated. Correlations that make electrons heavier are left out."], "structure": {"cell": {"a": 4.706, "b": 12.203, "c": 16.143}, "sites": [["Ba", "4c", 0, 0.1303, 0.25], ["Ba", "8f", 0, 0.4206, 0.102], ["Au", "4c", 0, 0.8206, 0.25], ["Au", "8f", 0, 0.1452, 0.0431], ["Ga", "8f", 0, 0.2884, 0.5913]], "relaxed_in": "r²SCAN", "starting_structure": "a calculated one from the Alexandria database"}, "values": {"plasma_frequency_eV": 2.25, "rms_fermi_velocity_1e5_m_per_s": 3.01, "resistivity_times_mean_free_path_1e-16_ohm_m2": 32.7, "lowest_plasma_frequency_eV": 1.79, "highest_plasma_frequency_eV": 2.56, "resistivity_times_mean_free_path_along_best_axis_1e-16_ohm_m2": 26.5, "resistivity_times_mean_free_path_along_worst_axis_1e-16_ohm_m2": 42.5}, "ground_state": {"method": "r²SCAN", "program": "dft", "energy_above_hull_meV_per_atom": 83, "magnetic_order": "none"}, "notes_on_the_results": {"notes": ["The plasma frequency is 2.56 eV along a, 2.33 along c and 1.79 along b, with a root mean square of 2.25. On their own k-mesh, these sums have 0.62 states per eV and atom at the Fermi level.", "The resistivity times λ is 26.5 × 10⁻¹⁶ Ω m² along a, 32.9 along c and 42.5 along b, with a harmonic mean of 32.7."]}, "run_times": {"this_property": ["r²SCAN single point with band energies, 7 runs (16 atoms, 120 k-points): from 22 s (bands at 42 k-points) to 1.9 min (bands at 320 k-points) on 16 vCPUs (Intel Xeon), summing to 8.0 min.", "BoltzTraP2, band interpolation and Boltzmann transport, 4 runs (16 atoms): from 2 s (8 bands, 42 irreducible k-points) to 3 s (10 bands, 574 irreducible k-points) on 4 vCPUs (AMD EPYC), summing to 11 s.", "Together these used 2.1 vCPU-hours."]}}